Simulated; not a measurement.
{"formula": "LiAgRhF6", "space_group": "P-31c", "property": "magnetic ground state among collinear orders", "method": {"name": "r²SCAN", "program": "dft", "known_error": "On oxides and halides that come out as metals without a U in our tests, it told rightly whether a magnet has a net moment or is an antiferromagnet in 25 of 44, and gave moments to 32 of 38 that have no magnetic order. Its competing phases and elements may have used any of our builds. Put on one zero, their energies agreed within 0.13 meV per atom in nine of ten, but about one magnetic run in fifty ended in another state."}, "notes": ["The moments are spins alone, and a site's is that within a sphere whose radius is about 0.4 of its atom's shortest bond. That holds only a third to three quarters of a 4d or 5d ion's spin.", "Without a U, r²SCAN can turn an insulating oxide or halide with moments into a metal.", "r²SCAN can give a metal moments that are too large, or that the real one lacks, and can choose the wrong order."], "caution": "Some of these results are doubtful; see the notes after them.", "structure": {"cell": {"a": 5.168, "c": 9.814}, "sites": [["Li", "2c", "1/3", "2/3", 0.25], ["Ag", "2b", 0, 0, 0], ["Rh", "2d", "2/3", "1/3", 0.25], ["F", "12i", 0.0109, 0.3657, 0.6398]], "relaxed_in": "r²SCAN", "starting_structure": "a calculated one from the Alexandria database"}, "values": {"magnetic_order": "ferromagnetic", "kind_of_order_is_decided_in_this_method": true, "net_moment_μB_per_formula_unit": 1.0, "magnetisation_T": 0.1, "site_moments_μB": {"Ag": 0.28, "Rh": 0.35, "F": 0.05}, "spin_polarisation_at_fermi_level_percent": -100, "whole_band_gap_of_the_insulating_spin_eV": 2.6, "list_of_orders": [{"order": "parallel spins", "energy_meV_per_magnetic_atom": 0}, {"order": "spins opposed in 1/3 of the Ag–Rh pairs at 3.86 Å and 2/3 of the Rh–Rh pairs at 5.74 Å (0.2 μB on Ag)", "energy_meV_per_magnetic_atom": 17.6}, {"order": "spins opposed in half of the Ag–Rh pairs at 3.86 Å and 1/3 of the Rh–Rh pairs at 5.74 Å (0.2 μB on Rh)", "energy_meV_per_magnetic_atom": 20}]}, "ground_state": {"method": "r²SCAN", "program": "dft", "energy_above_hull_meV_per_atom": 0}, "notes_on_the_results": {"notes": ["By their coarse meshes of k-points, the list's energies can be several meV off.", "The polarisation is averaged over about 0.1 eV, and is negative since it favours the minority spin.", "This is the lowest state found from seven collinear starts. The list's distances and energies, per Ag or Rh atom, are from rougher runs with fewer k-points, on the structure relaxed from parallel spins. With the two compared states relaxed and with the full k-points, the best other state lies 9.2 meV per Ag or Rh atom higher. The list leaves out further states, from +28 up.", "The best other state, which lay at +17.6 meV per Ag or Rh atom in the rougher runs, has relaxed into a structure that differs from the ground state's by a strain of up to 1.2% and shifts of up to 0.12 Å. A start with parallel spins that is relaxed from there reaches no clearly lower form.", "The Ag and Rh ions lie on a symmetry axis and, by a rough count from the net moment, may have their d level partly filled, and no run started from a Jahn–Teller distortion that alternates from ion to ion. So r²SCAN could have missed a gap that needs such a distortion, or an order of the orbitals or charges.", "It is a half-metal, with its gap in the majority spin.", "The ground state leaves out spin–orbit coupling, which is strong on Rh, and can change or remove the moments, and with them the order and any gap."]}}